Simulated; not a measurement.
{"formula": "LaTe3", "space_group": "Cmcm", "property": "sound speeds, the Debye temperature, and rough estimates of the thermal conductivity", "method": {"name": "Christoffel's equation for sound, starting from the crystal as relaxed in vdW-DF3-opt2", "program": "VASP 6.6.1", "run_in": "vdW-DF3-opt2", "by_quantity": ["Debye temperature, longitudinal speed of sound, transverse speed of sound: vdW-DF3-opt2, from the elastic constants"], "in_general": "The elastic constants, from strained cells in the ground state's own method, give the speeds and the Debye temperature. Cahill's model gives the conductivity of a glass, and Slack's formula a rough one for the crystal, with no scattering calculated and the anharmonicity guessed from Poisson's ratio. In our test on 51 measured crystals, with r²SCAN's elastic constants, Slack's was typically off by a factor of 2.6, either way. The ground state's own program gives the stresses. Our own scripts fit the elastic constants to them, and apply the published formulas."}, "caution": "Some of these results are doubtful; see the notes after them.", "structure": {"cell": {"a": 4.407, "b": 26.253, "c": 4.408}, "sites": [["La", "4c", 0, 0.1688, 0.25], ["Te", "4c", 0, 0.296, 0.25], ["Te", "4c", 0, 0.57, 0.25], ["Te", "4c", 0, 0.9302, 0.25]], "relaxed_in": "vdW-DF3-opt2", "starting_structure": "a calculated one from the Materials Project"}, "values": {"longitudinal_sound_speed_of_a_polycrystal_in_km/s": 3.28, "shear_sound_speed_of_a_polycrystal_in_km/s": 1.85, "Debye_mean_of_the_sound_speeds_in_km/s": 1.97, "highest_sound_speed_in_any_direction_in_km/s": 4.35, "lowest_sound_speed_in_any_direction_in_km/s": 1.46, "acoustic_impedance_of_a_polycrystal_in_MRayl": 22.3, "Debye_temperature_from_the_elastic_constants_in_K": 185, "least_lattice_thermal_conductivity_at_300_K_by_Cahill's_model_in_W/(m_K)": 0.38, "lattice_thermal_conductivity_at_300_K_by_Slack's_formula_in_W/(m_K)": null}, "notes_on_the_results": {"notes": ["Sound, from the elastic constants by VASP's vdW-DF3-opt2: in a polycrystal 3.28 km/s lengthwise and 1.85 in shear, from a bulk modulus of 42.3 GPa, a shear modulus of 23.2 GPa and a density of 6.79 g/cm³. Its acoustic impedance is 22.3 MRayl.", "The three waves' speeds in km/s are 3.74, 2.75 and 1.46 along a; 2.78, 1.46 and 1.46 along b. Over all directions they range from 1.46 to 4.35.", "Debye temperature: 185 K, from a mean speed of 1.97 km/s, which is over the single crystal's directions and weights the slowest waves most.", "Cahill's model gives 0.38 W/(m K) at 300 K for the conductivity that its lattice would have as a glass, which is roughly the least that it could have.", "In vdW-DF3-opt2 it is a metal, whose electrons carry and scatter heat, so Slack's estimate is left out.", "A strain moves atoms by up to 0.09 Å, so a constant may depend on the strain's size."]}, "run_times": {"this_calculation": ["The learned potential PET-OMat, finite-difference Hessian to precondition DFT's relaxation, 7 runs (8 atoms): 9 to 15 s each on 4 vCPUs, summing to 74 s.", "VASP, vdW-DF3-opt2 relaxation in a fixed cell for the elastic constants, 7 runs (8 atoms, 15×15×15 k-mesh): from 30 min (2 steps) to 99 min (3 steps) on 16 vCPUs, summing to 9.0 h.", "VASP, vdW-DF3-opt2 single point for the elastic constants (8 atoms, 15×15×15 k-mesh): 22 min on 16 vCPUs (AMD EPYC).", "Together these used 150 vCPU-hours."]}}